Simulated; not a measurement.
{"material": "amorphous SiO₂/largely crystalline HfO₂ with an oxide layer of 75% Sn and 25% Sc", "family": "dipole layers between amorphous silica and largely crystalline hafnia", "design": {"dopant": "Sc", "codopant": "Sn", "share": 75}, "added_cations_1e14_per_cm2": {"Sc": 1.81, "Sn": 5.44}, "method": "Learned potentials made this structure. NEP89 quenched the two films, and PET-MAD relaxed them, and then, with every mass set to 25 u, melted the middle of the stack at 5000 K, held it at 3200 K for 4.5 ps, cooled it to 1400 K in 9 ps and then to 100 K, and relaxed it. r²SCAN at 500 eV (PAW, Γ point, dipole correction) then relaxed it for up to 12 steps, towards 0.12 eV/Å. Atoms tagged 0 stayed where the potentials put them, and those tagged 2 moved as one body. The undoped stacks' and crystalline oxides' values were calculated beforehand in the DFT code, with the same PAW files. A threshold shift is the vacuum step of a blank, which is the same stack with a layer of HfO₂, less this stack's.", "check_against_measurements": "This method missed its check: for six elements, differences between mean shifts were 0.32 V off, where 0.25 was allowed and predicting no change gives 0.44. That supports a large change's direction, and not its size. The other quantities are unchecked. Measured with Sc alone, in other stacks: −0.05 V for a whole film of its oxide, with fixed charge taken out (Adachi et al., ECS Transactions 11(4), 157, 2007). No measured shift was compared for Sn.", "limits": "There is no silicon channel, gate metal or fixed charge, and the layer was put at the interface by hand. The potentials have no explicit long-range electrostatics. PET-MAD's energies favour large dipoles more than r²SCAN's do, so it probably exaggerates differences between layers. The slab's free faces can set its gap. The melt's height is fixed by an assumed volume for each oxide, which the added thickness mostly repeats.", "note": "This is one small glass. Its step scatters from glass to glass by 0.6 to 1.2 V, depending on the layer, so only the mean of many is a prediction. A state's shares are as the DFT code divides it among the atoms, and another division would give other shares.", "zero_of_the_shifts": "The blank only adds HfO₂ to HfO₂, which should shift nothing, yet its vacuum step lies 0.26 ± 0.05 V from that of the stack with no layer, for an unknown cause. So the zero of these shifts is unsure by about that much, and those from the blank were mostly more negative than the measured ones. This layer's mean shift is negative from the blank and positive from the stack with no layer, so the calculation doesn't show which way it moves a threshold.", "threshold_shift_of_all_cells_V": {"mean": -0.063, "standard_error": 0.071, "cells": 120, "mean_from_the_stack_with_no_layer": 0.221}, "r2SCAN": {"vacuum_step_hafnia_less_silica_eV": -0.807, "slab_gap_eV": 3.043, "highest_filled_state_shares": {"Si": 0.0, "O": 0.96, "Hf": 0.04, "Sn": 0.0, "Sc": 0.0}, "lowest_empty_state_shares": {"Si": 0.02, "O": 0.57, "Hf": 0.07, "Sn": 0.33, "Sc": 0.01}, "threshold_shift_V": -1.026, "largest_force_left_eV_per_angstrom": 0.252, "dopants": {"Sc": {"effective_coordination_number": 5.67, "oxygen_bond_angstrom": 2.109, "share_of_its_oxygens_on_Si": 0.58, "share_of_its_oxygens_on_Hf": 0.5}, "Sn": {"effective_coordination_number": 5.04, "oxygen_bond_angstrom": 2.039, "share_of_its_oxygens_on_Si": 0.35, "share_of_its_oxygens_on_Hf": 0.58}}, "Si_O_Si_bridges": 41, "oxygens_on_one_Si": 14, "O_O_bonds": 0}, "structure_from_the_learned_potentials": {"cell_angstrom": [10.5, 10.5, 29.0], "elements": "Si O O O O Si O Si O O O O O O O O Si O O O O Si Si O Si Si Si Si O O O O O O O O O Si O O O Si Si O O O Si O Si Si Si Si O O Si O O O O O O O Si Si O O Si Si O Si O O Hf O O O Hf O O Hf O Hf Hf Hf O O O Hf Hf Hf O O O O O O O O O O O Hf O Hf Hf O O O Hf Hf O Hf O Hf O O O O O Hf Hf O O O O O Hf O O O O Hf Hf O Hf O O O O O O O Hf Hf Sn O Sn O O Sn Sn O Sn O Sc O O O O O O Sn O O O O Sc", "tags": "11111001100110100000000001110111011111111100100110011011011010110000000121211111112121121212121212212222112111111121222221222111221221112222122211111111111111111111111", "positions_angstrom": [[1.442, 9.343, 11.135], [6.693, 4.344, 11.912], [8.955, 1.163, 11.231], [1.411, 7.853, 10.564], [4.312, 0.402, 10.375], [8.188, 0.898, 6.81], [1.486, 5.811, 5.161], [3.951, 1.394, 11.628], [0.31, 6.412, 12.338], [5.612, 6.841, 7.158], [10.018, 4.666, 8.421], [8.495, 3.627, 10.259], [2.261, 4.677, 12.237], [2.063, 1.444, 7.781], [8.896, 9.199, 10.221], [3.98, 1.221, 5.833], [5.26, 0.381, 6.404], [0.76, 6.857, 7.477], [5.217, 0.581, 8.004], [10.128, 4.132, 5.914], [8.543, 2.496, 7.137], [6.962, 6.324, 7.956], [1.515, 7.2, 6.071], [6.756, 0.891, 5.998], [4.861, 9.972, 9.112], [1.583, 6.384, 11.303], [9.624, 2.465, 10.531], [2.024, 2.938, 15.324], [9.312, 0.175, 5.836], [2.452, 1.976, 11.522], [7.968, 6.282, 11.487], [2.943, 6.998, 12.376], [3.102, 7.544, 6.284], [0.163, 9.781, 12.019], [6.93, 1.711, 12.916], [2.731, 9.507, 12.08], [6.273, 9.408, 9.718], [1.606, 3.149, 12.27], [1.625, 10.365, 9.91], [10.417, 1.793, 9.248], [6.716, 5.44, 9.329], [6.108, 3.077, 12.763], [1.259, 4.335, 5.875], [4.125, 8.691, 8.419], [1.501, 5.544, 9.859], [7.865, 5.227, 7.091], [2.407, 1.551, 6.151], [8.123, 9.588, 12.685], [10.369, 6.331, 13.895], [0.943, 5.465, 8.298], [9.067, 4.085, 7.17], [7.752, 9.155, 9.098], [0.855, 3.2, 16.396], [0.387, 9.993, 7.7], [9.15, 10.081, 11.553], [1.494, 2.657, 13.819], [1.448, 0.438, 5.455], [8.654, 2.3, 15.689], [6.07, 3.927, 14.189], [7.754, 7.709, 8.389], [0.175, 3.178, 11.545], [8.077, 10.421, 8.155], [7.581, 4.967, 10.65], [3.777, 8.462, 12.751], [0.643, 8.482, 5.518], [5.111, 9.277, 6.079], [0.287, 9.986, 6.077], [4.492, 8.036, 6.962], [2.027, 2.975, 5.417], [0.948, 0.635, 8.702], [1.867, 4.512, 7.378], [4.821, 2.768, 11.796], [8.398, 9.519, 22.3], [2.096, 2.559, 19.698], [4.517, 9.512, 23.786], [5.587, 1.847, 16.16], [9.2, 9.64, 18.382], [8.095, 6.084, 20.206], [0.21, 9.261, 19.829], [3.961, 5.842, 18.411], [5.021, 7.623, 18.216], [3.973, 9.408, 18.614], [0.563, 0.758, 23.397], [1.128, 6.726, 16.662], [7.282, 0.77, 22.017], [0.272, 6.17, 20.059], [7.805, 7.869, 17.996], [5.814, 0.765, 23.411], [6.695, 7.571, 19.586], [3.155, 6.003, 22.306], [2.742, 9.439, 20.287], [1.708, 9.505, 23.825], [5.603, 9.36, 19.883], [4.517, 6.007, 23.788], [5.791, 5.579, 19.411], [1.709, 6.002, 23.825], [4.295, 3.797, 17.902], [6.962, 6.019, 23.838], [1.712, 2.504, 23.824], [6.931, 7.472, 15.133], [4.567, 4.263, 21.823], [0.565, 7.756, 23.402], [4.563, 0.76, 21.825], [0.564, 4.255, 23.4], [7.436, 4.368, 19.421], [10.409, 8.11, 17.488], [4.52, 2.515, 23.78], [5.18, 5.753, 16.568], [0.9, 4.45, 19.605], [1.436, 7.703, 19.93], [1.806, 5.184, 17.959], [1.116, 0.543, 19.816], [4.929, 6.41, 13.929], [3.314, 2.053, 18.073], [9.81, 0.77, 21.813], [4.443, 9.526, 16.657], [9.814, 7.764, 21.818], [4.567, 7.755, 21.828], [9.767, 9.519, 23.771], [5.814, 4.265, 23.413], [8.4, 6.019, 22.306], [1.073, 5.479, 14.652], [7.285, 7.767, 22.02], [6.963, 2.516, 23.833], [6.96, 9.516, 23.83], [8.075, 9.563, 20.162], [4.975, 7.627, 15.735], [7.453, 0.426, 18.054], [2.036, 0.755, 22.009], [9.768, 6.013, 23.779], [7.346, 2.486, 20.187], [8.398, 2.52, 22.302], [3.153, 9.506, 22.307], [2.877, 1.683, 16.0], [8.7, 7.618, 16.082], [8.732, 9.688, 16.245], [9.812, 4.267, 21.817], [2.041, 7.754, 22.016], [7.285, 4.272, 22.022], [2.037, 4.255, 22.011], [2.963, 6.009, 20.197], [9.77, 2.515, 23.773], [5.816, 7.762, 23.415], [3.153, 2.507, 22.302], [7.445, 0.801, 16.1], [3.32, 3.976, 15.145], [6.312, 10.28, 12.869], [2.492, 7.707, 18.2], [2.321, 0.278, 18.241], [9.416, 3.748, 16.786], [6.578, 0.638, 19.848], [9.622, 3.886, 18.824], [3.067, 5.639, 14.028], [9.706, 5.738, 16.675], [4.254, 0.321, 15.176], [8.835, 5.859, 14.114], [3.857, 8.848, 14.327], [10.124, 0.911, 18.649], [4.396, 0.682, 13.055], [6.256, 10.237, 14.854], [5.301, 8.65, 12.192], [5.582, 3.856, 16.192], [10.453, 7.655, 14.886], [4.734, 1.016, 18.915], [7.328, 4.063, 17.395], [2.963, 6.84, 15.746], [7.008, 6.074, 13.293]]}, "structure_after_r2SCAN": {"cell_angstrom": [10.5, 10.5, 29.0], "elements": "Si O O O O Si O Si O O O O O O O O Si O O O O Si Si O Si Si Si Si O O O O O O O O O Si O O O Si Si O O O Si O Si Si Si Si O O Si O O O O O O O Si Si O O Si Si O Si O O Hf O O O Hf O O Hf O Hf Hf Hf O O O Hf Hf Hf O O O O O O O O O O O Hf O Hf Hf O O O Hf Hf O Hf O Hf O O O O O Hf Hf O O O O O Hf O O O O Hf Hf O Hf O O O O O O O Hf Hf Sn O Sn O O Sn Sn O Sn O Sc O O O O O O Sn O O O O Sc", "tags": "11111001100110100000000001110111011111111100100110011011011010110000000121211111112121121212121212212222112111111121222221222111221221112222122211111111111111111111111", "positions_angstrom": [[1.234, 9.313, 11.112], [6.469, 3.875, 11.669], [8.685, 1.05, 11.06], [0.852, 7.84, 10.611], [4.201, 0.235, 10.37], [8.188, 0.898, 6.81], [1.486, 5.811, 5.161], [3.724, 1.049, 11.692], [0.133, 5.95, 12.248], [5.612, 6.841, 7.158], [10.018, 4.666, 8.421], [8.424, 3.531, 10.109], [2.219, 3.972, 12.305], [2.063, 1.444, 7.781], [8.912, 9.117, 10.19], [3.98, 1.221, 5.833], [5.26, 0.381, 6.404], [0.76, 6.857, 7.477], [5.217, 0.581, 8.004], [10.128, 4.132, 5.914], [8.543, 2.496, 7.137], [6.962, 6.324, 7.956], [1.515, 7.2, 6.071], [6.756, 0.891, 5.998], [4.861, 9.972, 9.112], [1.279, 6.414, 11.198], [9.468, 2.332, 10.473], [1.814, 2.176, 15.249], [9.312, 0.175, 5.836], [2.178, 1.444, 11.567], [7.692, 5.945, 11.572], [2.666, 6.622, 12.135], [3.102, 7.544, 6.284], [0.055, 9.941, 12.016], [6.649, 1.235, 12.629], [2.559, 9.152, 11.987], [6.292, 9.448, 9.76], [1.361, 2.613, 12.34], [1.576, 10.224, 9.841], [10.386, 1.742, 9.242], [6.638, 5.386, 9.271], [5.918, 2.648, 12.6], [1.259, 4.335, 5.875], [4.125, 8.691, 8.419], [1.495, 5.556, 9.833], [7.865, 5.227, 7.091], [2.407, 1.551, 6.151], [8.016, 9.399, 12.592], [10.163, 5.724, 13.785], [0.943, 5.465, 8.298], [9.067, 4.085, 7.17], [7.76, 9.154, 9.089], [0.701, 2.343, 16.409], [0.387, 9.993, 7.7], [9.021, 10.033, 11.522], [1.113, 1.977, 13.817], [1.448, 0.438, 5.455], [8.532, 1.466, 15.532], [6.003, 3.424, 14.057], [7.754, 7.709, 8.389], [-0.043, 2.895, 11.614], [8.077, 10.421, 8.155], [7.388, 4.733, 10.581], [3.553, 7.998, 12.564], [0.643, 8.482, 5.518], [5.111, 9.277, 6.079], [0.287, 9.986, 6.077], [4.492, 8.036, 6.962], [2.027, 2.975, 5.417], [0.948, 0.635, 8.702], [1.867, 4.512, 7.378], [4.469, 2.467, 11.902], [7.86, 8.632, 22.05], [1.754, 1.695, 19.594], [3.979, 8.625, 23.537], [5.472, 1.12, 15.863], [8.841, 8.783, 18.22], [7.714, 5.241, 19.962], [-0.242, 8.479, 19.747], [3.642, 4.987, 18.221], [4.67, 6.787, 17.99], [3.58, 8.564, 18.399], [0.025, -0.129, 23.147], [0.866, 5.929, 16.5], [6.745, -0.117, 21.767], [-0.115, 5.302, 19.942], [7.468, 6.997, 17.78], [5.277, -0.122, 23.161], [6.327, 6.729, 19.356], [2.617, 5.116, 22.056], [2.282, 8.57, 20.024], [1.17, 8.618, 23.575], [5.182, 8.516, 19.665], [3.979, 5.12, 23.538], [5.437, 4.725, 19.199], [1.172, 5.116, 23.575], [3.996, 2.956, 17.691], [6.424, 5.132, 23.589], [1.174, 1.617, 23.574], [6.63, 6.721, 15.011], [4.029, 3.376, 21.573], [0.027, 6.869, 23.152], [4.025, -0.127, 21.575], [0.026, 3.368, 23.151], [7.115, 3.51, 19.207], [10.14, 7.191, 17.54], [3.982, 1.628, 23.53], [4.845, 4.969, 16.358], [0.652, 3.659, 19.471], [0.926, 6.89, 19.604], [1.498, 4.38, 17.757], [0.74, -0.29, 19.591], [4.628, 5.78, 13.709], [2.928, 1.264, 17.928], [9.272, -0.117, 21.564], [4.233, 8.777, 16.499], [9.277, 6.877, 21.568], [4.029, 6.868, 21.578], [9.23, 8.632, 23.522], [5.276, 3.378, 23.163], [7.862, 5.132, 22.056], [0.801, 4.767, 14.496], [6.747, 6.88, 21.77], [6.425, 1.629, 23.583], [6.422, 8.629, 23.58], [7.617, 8.666, 19.915], [4.672, 6.908, 15.593], [7.096, -0.453, 17.81], [1.498, -0.132, 21.759], [9.231, 5.126, 23.529], [6.988, 1.602, 19.924], [7.86, 1.632, 22.052], [2.615, 8.619, 22.058], [2.695, 0.912, 15.842], [8.416, 6.74, 15.931], [8.511, 8.817, 16.095], [9.274, 3.38, 21.567], [1.503, 6.867, 21.766], [6.747, 3.385, 21.772], [1.499, 3.368, 21.761], [2.504, 5.067, 19.95], [9.233, 1.628, 23.524], [5.278, 6.876, 23.165], [2.615, 1.62, 22.053], [7.289, -0.015, 15.878], [3.085, 3.236, 15.025], [6.104, 9.794, 12.62], [2.188, 6.877, 17.983], [1.954, -0.53, 18.008], [9.219, 2.903, 16.674], [6.181, -0.223, 19.578], [9.339, 3.043, 18.677], [2.836, 4.926, 13.899], [9.452, 4.893, 16.501], [4.115, -0.367, 15.043], [8.616, 5.319, 14.023], [3.659, 8.226, 14.158], [9.761, 0.057, 18.4], [4.216, 0.217, 13.016], [6.096, 9.507, 14.595], [5.057, 8.197, 11.96], [5.324, 3.095, 16.01], [10.268, 6.968, 14.871], [4.373, 0.2, 18.673], [7.06, 3.271, 17.191], [2.682, 6.152, 15.534], [6.711, 5.482, 13.271]]}, "run_times": ["melt and quench of 2 cells with the learned potential PET-MAD, 64 runs (167 atoms): 2,119 to 5,516 s each on 4 vCPUs (AMD EPYC, Intel Xeon).", "r²SCAN relaxation, 127 runs (167 atoms): 116 to 1,240 s each on 16 vCPUs (AMD EPYC, Intel Xeon).", "HSE06 single point, 4 runs (167 atoms): 439 to 842 s each on 16 vCPUs (AMD EPYC, Intel Xeon)."]}